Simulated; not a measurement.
{"formula": "PdVS2", "space_group": "R-3m", "property": "band gap", "method": {"name": "HSE06, without phonons or spin–orbit coupling", "program": "dft", "known_error": "In our tests HSE06 left no gap in two magnets that are measured to have one of about 1 eV or more."}, "notes": ["The calculation keeps the crystal's symmetry, so it could miss a gap that needs orbitals or charges to order, or atoms to pair.", "The remaining notes are on the crystal's structure and ground state.", "A non-collinear magnetic order, of which none was calculated, may be lower.", "Without a U, r²SCAN can turn an insulating sulfide or selenide with moments into a metal, as r²SCAN did GaV₄S₈ in our tests, though most such metals had no gap in HSE06 either.", "r²SCAN can give a metal moments that are too large, or that the real one lacks, and can choose the wrong order."], "caution": "The crystal's structure or ground state is in some doubt; see the notes after the results.", "values": {"band_gap_eV": 0.0}, "structure": {"cell": {"a": 3.187, "c": 22.424}, "sites": [["Pd", "3a", 0, 0, 0], ["V", "3b", 0, 0, 0.5], ["S", "6c", 0, 0, 0.1019]], "relaxed_in": "r²SCAN", "starting_structure": "a calculated one from the Alexandria database"}, "ground_state": {"method": "r²SCAN", "program": "dft", "energy_above_hull_meV_per_atom": 137, "band_gap_eV": 0.0, "magnetic_order": "antiferromagnetic"}, "notes_on_the_results": {"notes": ["The remaining notes are on the crystal's structure and ground state.", "Another structure of this formula, one from OQMD in space group P6_3/mmc, lies 45 meV per atom below the crystal.", "In its magnetic order, a distortion strains the crystal by up to 0.4%, which is averaged out in the structure that is given."]}, "run_times": {"this_property": ["HSE06 single point with band energies (8 atoms, 120 k-points, bands at 11 k-points, spin-polarised): 87 s on 16 vCPUs (Intel Xeon).", "PBEsol+U single point, 6 runs (8 atoms, 18 k-points, spin-polarised): 6 to 9 s each on 4 vCPUs (Intel Xeon), summing to 43 s.", "PBEsol+U search for the lowest filling of the orbitals (8 atoms, 18 k-points, spin-polarised, light settings): 39 s on 4 vCPUs (Intel Xeon).", "HSE06 single point with band energies (8 atoms, 120 k-points, bands at 11 k-points, spin-polarised): 3.8 min on 16 vCPUs (Intel Xeon).", "Together these used 89 vCPU-minutes."]}}